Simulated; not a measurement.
{"formula": "NiPdPtAl", "space_group": "Pmmm", "property": "relaxed structure and formation energy", "method": {"name": "r²SCAN", "program": "our DFT code", "known_error": "On magnetic metals in our tests, it missed measured formation enthalpies by 0.08 eV per atom and volumes by 2% on average. Its competing phases and elements may have used any of our builds. Put on one zero, their energies agreed within 0.13 meV per atom in nine of ten, but about one magnetic run in fifty ended in another state."}, "notes": ["A learned potential took the relaxation's first steps, and DFT finished it. No distortion of lower symmetry was looked for, except any that an order of spins or orbitals brings, so the crystal may be unstable against one.", "The values with spin–orbit coupling rest on a further run, with no atom moved and the spins started along c. All the others leave it out. In our tests on six compounds, our DFT code and VASP differed by 0.01 eV per atom on average in the coupling's effect on the formation energy.", "The hull is built from a list of measured and predicted phases of these elements, in the same method. Most of those were relaxed by a learned potential and then loosely by DFT, which in a few left the potential's cell as it was.", "In our tests the cohesive energies of 22 transition metals missed by 0.4 eV per atom on average, and a compound carries its elements' errors in proportion.", "The states at the Fermi level are averaged over about 0.1 eV.", "Our list of phases has no other structure of this formula, so none was compared.", "r²SCAN can give a metal moments that are too large, or that the real one lacks, and can choose the wrong order."], "structure": {"cell": {"a": 3.544, "b": 3.88, "c": 3.913}, "sites": [["Ni", "1a", 0, 0, 0], ["Pd", "1f", 0.5, 0.5, 0], ["Pt", "1d", 0.5, 0, 0.5], ["Al", "1g", 0, 0.5, 0.5]], "relaxed_in": "r²SCAN", "before_relaxation": {"source": "a calculated one from the Alexandria database", "space_group": "Pmmm", "cell": {"a": 3.591, "b": 3.919, "c": 3.931}, "sites": [["Ni", "1a", 0, 0, 0], ["Pd", "1f", 0.5, 0.5, 0], ["Pt", "1d", 0.5, 0, 0.5], ["Al", "1g", 0, 0.5, 0.5]]}}, "values": {"formation_energy_eV_per_atom": -0.622, "energy_above_hull_meV_per_atom": 52, "cohesive_energy_eV_per_atom": 5.13, "band_gap_eV": 0.0, "states_at_fermi_level_per_eV_per_atom": 0.55, "unenhanced_sommerfeld_coefficient_mJ_per_K2_per_mol_of_atoms": 1.31, "density_g_per_cm3": 11.95, "volume_Å3_per_atom": 13.45, "magnetic_order": "ferromagnetic", "kind_of_order_is_decided_in_this_method": true, "net_moment_μB_per_formula_unit": 0.8, "formation_energy_with_spin_orbit_eV_per_atom": -0.611, "band_gap_with_spin_orbit_eV": 0.0, "states_at_fermi_level_with_spin_orbit_per_eV_per_atom": 0.58, "dimensions_of_bonding": 3, "is_polar": false, "nearest_neighbours_Å": {"Ni–Pd": 2.63, "Pt–Al": 2.63}, "neighbours": {"Ni": "4 Pd at 2.63 Å, 4 Pt at 2.64 Å and 4 Al at 2.76 Å [cuboctahedron]", "Pd": "4 Ni at 2.63 Å, 4 Al at 2.64 Å and 4 Pt at 2.76 Å [cuboctahedron]", "Pt": "4 Al at 2.63 Å, 4 Ni at 2.64 Å and 4 Pd at 2.76 Å [cuboctahedron]", "Al": "4 Pt at 2.63 Å, 4 Pd at 2.64 Å and 4 Ni at 2.76 Å [cuboctahedron]"}, "shortest_distances_of_other_pairs_Å": {"Ni–Ni": 3.54, "Pd–Pd": 3.54, "Pt–Pt": 3.54, "Al–Al": 3.54}, "lowest_mixture_of_other_formulas": [{"formula": "PdPtAl", "space_group": "Pnma", "share_of_atoms": 0.75, "formation_energy_eV_per_atom": -0.899, "structure_is_from": "our own calculations"}, {"formula": "Ni", "share_of_atoms": 0.25}], "energy_above_that_mixture_meV_per_atom": 52}, "notes_on_the_results": {"notes": ["The formation energy is relative to ferromagnetic fcc Ni, fcc Pd (ferromagnetic in r²SCAN, unlike the real metal; the moments lower that metal by about 10 meV per Pd atom), fcc Pt and fcc Al."]}, "run_times": {"relaxation_and_ground_state": ["The learned potential PET-OMat, first guess at the structure, which DFT may not use (4 atoms): 12 s on 4 vCPUs (AMD EPYC).", "Our DFT code, r²SCAN single point, 15 runs: from 7 s (4 atoms, 160 k-points, spin-polarised) to 37 s (8 atoms, 432 k-points, spin-polarised, light settings) on 4 vCPUs (AMD EPYC), summing to 4.3 min.", "Our DFT code, r²SCAN single point, 4 runs (spin-polarised): from 16 s (16 atoms, 196 k-points, light settings) to 58 s (16 atoms, 1,014 k-points) on 16 vCPUs (AMD EPYC), summing to 2.0 min.", "Our DFT code, r²SCAN relaxation, 6 runs (spin-polarised): from 10 s (4 atoms, 672 k-points, 5 steps) to 88 s (16 atoms, 1,014 k-points, 4 steps) on 16 vCPUs (AMD EPYC), summing to 3.1 min.", "Our DFT code, r²SCAN single point with band energies (4 atoms, 4,056 k-points, bands at 615 k-points, spin-polarised): 18 s on 16 vCPUs (AMD EPYC).", "Our DFT code, r²SCAN single point with density of states (4 atoms, 2,662 k-points, spin-polarised): 18 s on 16 vCPUs (AMD EPYC).", "Our DFT code, r²SCAN+SOC single point with density of states (4 atoms, 2,662 k-points): 37 s on 16 vCPUs (AMD EPYC).", "Together these used 2.0 vCPU-hours."]}}